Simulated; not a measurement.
{"formula": "La2PtCuGe4", "space_group": "Amm2", "property": "electric field gradients and quadrupole couplings", "method": {"name": "r²SCAN", "program": "dft", "known_error": "These runs use's own PAW data, which differ from the ground state's."}, "notes": ["The gradients are for atoms at rest. Vzz is the tensor's principal value of largest size. A coupling is the size of eQVzz/h, for the isotope's tabulated quadrupole moment Q (Stone, IAEA, INDC(NDS)-0833, 2021). A site's number counts its element's sites in the structure's order.", "Spin–orbit coupling is left out, which can move the gradients at and beside Pt. In our tests it moved some heavy elements' by next to nothing, and Bi's in Bi₂Se₃ by over half.", "We haven't compared a gradient at Pt with measurement, so the known error doesn't cover it."], "caution": "Some of these results are doubtful; see the notes after them.", "structure": {"cell": {"a": 4.353, "b": 4.403, "c": 17.265}, "sites": [["La", "2a", 0, 0, 0], ["La", "2b", 0.5, 0, 0.215], ["Pt", "2a", 0, 0, 0.7917], ["Cu", "2b", 0.5, 0, 0.4338], ["Ge", "2a", 0, 0, 0.3623], ["Ge", "2a", 0, 0, 0.6484], ["Ge", "2b", 0.5, 0, 0.572], ["Ge", "2b", 0.5, 0, 0.8637]], "relaxed_in": "r²SCAN", "starting_structure": "a calculated one from the Open Quantum Materials Database"}, "values": {"sites": {"La1": {"Vzz_1e21_V_per_m2": -1.76, "asymmetry": 0.3, "isotope": "139La", "quadrupole_coupling_size_MHz": 8.74, "highest_NQR_line_MHz": 1.86}, "La2": {"Vzz_1e21_V_per_m2": 4.18, "asymmetry": 0.44, "isotope": "139La", "quadrupole_coupling_size_MHz": 20.8, "highest_NQR_line_MHz": 4.37}, "Pt": {"Vzz_1e21_V_per_m2": 3.76, "asymmetry": 0.17, "Vzz_axis": "along b"}, "Cu": {"Vzz_1e21_V_per_m2": -0.75, "asymmetry": 0.95, "isotope": "63Cu", "quadrupole_coupling_size_MHz": 4.0, "highest_NQR_line_MHz": 2.28}, "Ge1": {"Vzz_1e21_V_per_m2": -10.2, "asymmetry": 0.41, "isotope": "73Ge", "quadrupole_coupling_size_MHz": 48.2, "highest_NQR_line_MHz": 7.92}, "Ge2": {"Vzz_1e21_V_per_m2": 8.97, "asymmetry": 0.28, "isotope": "73Ge", "quadrupole_coupling_size_MHz": 42.5, "highest_NQR_line_MHz": 7.04}, "Ge3": {"Vzz_1e21_V_per_m2": 11.0, "asymmetry": 0.0, "isotope": "73Ge", "quadrupole_coupling_size_MHz": 52.3, "highest_NQR_line_MHz": 8.72}, "Ge4": {"Vzz_1e21_V_per_m2": -11.8, "asymmetry": 0.78, "isotope": "73Ge", "quadrupole_coupling_size_MHz": 56.0, "highest_NQR_line_MHz": 8.86}}}, "ground_state": {"method": "r²SCAN", "program": "dft", "energy_above_hull_meV_per_atom": 2, "magnetic_order": "none"}, "notes_on_the_results": {"notes": ["By Löwdin's projections in the DFT code, Pt's d orbitals hold 8.93 electrons, and dxy + dx²−y² − (dxz + dyz)/2 − dz² is +0.03, with z along the axis of Vzz. These counts move charge from anions to cations, so they compare only between sites with like neighbours, and to about 0.03 electron. A positive imbalance makes Vzz more positive, but uneven p orbitals, which aren't counted, often outweigh it.", "The gradient at Pt is what is left of large parts that cancel.", "At La1, La2, Cu, Ge1, Ge2, Ge3 and Ge4, a coarser mesh of k-points may change the gradient by up to a quarter, or by 0.04 × 10²¹ V/m² where it is small.", "Where the asymmetry is near 1, Vzz's sign and axis say little."]}, "run_times": {"this_property": ["r²SCAN single point with electric field gradients (8 atoms, 2,560 k-points): 2.9 min on 4 vCPUs (Intel Xeon).", "r²SCAN single point with electric field gradients on a coarser k-mesh as a check (8 atoms, 1,188 k-points): 3.4 min on 4 vCPUs (Intel Xeon).", "r²SCAN single point (8 atoms, 512 k-points): 63 s on 4 vCPUs (AMD EPYC).", "Together these used 29 vCPU-minutes."]}}